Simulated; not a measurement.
{"formula": "Tl2SeCl2F4", "space_group": "I4/mmm", "property": "orbital make-up of the electronic states", "method": {"name": "r²SCAN, with Löwdin's projections of the states", "program": "our DFT code", "known_error": "In our tests on 61 crystals, our DFT code and VASP agreed within 0.05 eV on a centre and 1 point on a share nine times in ten, but another choice of orbitals often changes a share by 10 to 60% of itself, and typically moves a centre by 0.1 eV, or by 0.3 for an early metal's d and 0.7 for a metal's p."}, "notes": ["Our DFT code projects the states on free atoms' orbitals, made orthogonal by Löwdin's method, and our own script averages over energy, so counts and shares are approximate.", "A shell's centre is the mean energy of the middle 80% of its filled states, over all its element's atoms, and its marks are the means around their 10% and 90% points. Its count includes its share of the bonds, so a formally empty shell has one too.", "What a shell has below the lowest energy that is counted, as in the 2s bands of N, O and F, is left out, so its count can be short.", "Energies are from the valence-band top, and states are counted down to −12 eV, or −17 for Tl 6s. A shell may have gaps between its marks, so its centre is a mean and needn't be a level. Weight in a distant band can pull a mark far out, and the centre too.", "The shares of the highest filled and the lowest empty state are means over any states that are degenerate with them. Those within 0.3 eV can differ, since a flatter band nearby can outweigh that state.", "The rest of the states lies in shells that aren't named, such as most elements' outer s, or in no orbital, as between the atoms.", "These states are calculated without spin–orbit coupling, which would split Se 4p and Tl 6p.", "The remaining notes are on the crystal's structure and ground state.", "Without spin–orbit coupling, the gap in r²SCAN of a halide of Tl or Pb is typically about 10% too narrow."], "structure": {"cell": {"a": 6.624, "c": 8.526}, "sites": [["Tl", "4d", 0, 0.5, 0.25], ["Se", "2a", 0, 0, 0], ["Cl", "4e", 0, 0, 0.2869], ["F", "8h", 0.206, 0.206, 0]], "relaxed_in": "r²SCAN", "starting_structure": "a calculated one from the Alexandria database"}, "values": {"filled_shells": {"Tl 6s": {"electrons_per_atom": 2.0, "centre_eV": -2.97, "lower_mark_eV": -4.8, "upper_mark_eV": -0.9}, "Tl 6p": {"electrons_per_atom": 0.4, "centre_eV": -3.06, "lower_mark_eV": -4.6, "upper_mark_eV": -1.4}, "Se 4p": {"electrons_per_atom": 1.9, "centre_eV": -6.17, "lower_mark_eV": -6.5, "upper_mark_eV": -4.7}, "Cl 3p": {"electrons_per_atom": 5.3, "centre_eV": -1.89, "lower_mark_eV": -4.3, "upper_mark_eV": -0.6}, "F 2p": {"electrons_per_atom": 5.5, "centre_eV": -3.65, "lower_mark_eV": -6.1, "upper_mark_eV": -2.2}}, "shares_within_0.3_eV_of_the_valence_band_top_percent": {"Cl 3p": 46, "F 2p": 35, "the rest": 19}, "shares_within_0.3_eV_of_the_conduction_band_bottom_percent": {"Se 4p": 49, "Cl 3p": 36, "F 2p": 5, "Tl 6p": 3, "the rest": 6}, "shares_of_the_highest_filled_state_percent": {"Cl 3p": 47, "F 2p": 34, "the rest": 18}, "shares_of_the_lowest_empty_state_percent": {"Se 4p": 50, "Cl 3p": 34, "F 2p": 6, "Tl 6p": 3, "the rest": 7}}, "ground_state": {"method": "r²SCAN", "program": "our DFT code", "energy_above_hull_meV_per_atom": 67, "magnetic_order": "none"}, "run_times": {"this_property": ["Our DFT code, r²SCAN single point with density of states (9 atoms, 6×6×6 k-mesh, 12×12×12 k-mesh for the density of states): 20 s on 16 vCPUs (Intel Xeon)."]}}